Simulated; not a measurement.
{"formula": "GeAs4S8", "space_group": "F-43m", "property": "dielectric response", "method": {"name": "r²SCAN perturbation theory, at 0 K", "program": "dft", "known_error": "In our tests against measurements, in r²SCAN, electronic permittivities of main-group and closed-shell compounds were typically 4% too high (65 crystals), and static ones from 20 to 40 were 16% off (20, mostly measured at room temperature), but no tested crystal was molecular or hydrogen-bonded."}, "notes": ["In our tests on crystals that have gaps under 1.5 eV and no Pb or Bi, the electronic permittivity was up to 40% off.", "Any group that turns in the real crystal, and would add to the static permittivity, is held here in one orientation.", "The indices and the reflectance, at normal incidence, hold well below the gap and above the vibrations, and the polarisability is by Clausius and Mossotti's relation.", "Tensors have x along a and y in the plane of a and b, and a Born tensor is that of the atom at its site's listed position, with a row for each direction of the field. An element's sites are numbered in the structure's order.", "The listed frequencies are harmonic, at Γ and transverse, with each degenerate set given once. Stability away from Γ wasn't calculated."], "caution": "Some of these results are doubtful; see the notes after them.", "values": {"static_permittivity": 30.7, "electronic_permittivity": 10.4, "ionic_permittivity": 20.3, "refractive_index": 3.22, "principal_refractive_indices": [3.225, 3.225, 3.225], "birefringence": 0.0, "reflectance_below_the_gap": 0.277, "electronic_polarisability_Å3_per_formula_unit": 53.5, "static_permittivity_tensor": [[30.7, 0, 0], [0, 30.7, 0], [0, 0, 30.7]], "electronic_permittivity_tensor": [[10.4, 0, 0], [0, 10.4, 0], [0, 0, 10.4]], "born_charges_e": [{"site": "Ge", "mean": 2.77}, {"site": "As", "mean": 4.15, "tensor": [[4.15, 1.19, 1.19], [1.19, 4.15, 1.19], [1.19, 1.19, 4.15]]}, {"site": "S1", "mean": -2.8, "tensor": [[-2.8, -0.44, -0.44], [-0.44, -2.8, -0.44], [-0.44, -0.44, -2.8]]}, {"site": "S2", "mean": -2.04, "tensor": [[-2.04, 0.56, 0.56], [0.56, -2.04, 0.56], [0.56, 0.56, -2.04]]}], "infrared_active_frequencies_cm-1": [91, 154, 199, 260, 315, 364], "permittivity_that_each_adds": [14.3, 1.5, 2.16, 1.11, 0.21, 0.98], "other_optical_frequencies_cm-1": [45, 72, 107, 164, 215, 223, 235, 313, 370], "highest_polar_longitudinal_frequency_cm-1": 388}, "structure": {"cell": {"a": 10.576}, "sites": [["Ge", "4a", 0, 0, 0], ["As", "16e", 0.3857, 0.3857, 0.3857], ["S", "16e", 0.1213, 0.1213, 0.1213], ["S", "16e", 0.615, 0.615, 0.615]], "relaxed_in": "r²SCAN", "starting_structure": "a calculated one from the Open Quantum Materials Database"}, "ground_state": {"method": "r²SCAN", "program": "dft", "energy_above_hull_meV_per_atom": 93, "magnetic_order": "none"}, "notes_on_the_results": {"notes": ["The k-mesh may be coarse for the vibrations. It wasn't refined further, since a small error in their forces would change the static permittivity by under 4%.", "Of the 20.3 that the ions add to the mean permittivity, 14.3 comes from the vibration at 91 cm⁻¹ (kinetic energy 49% As, 29% Ge and 22% S) and 2.16 from that at 199 cm⁻¹ (46% S, 31% Ge and 23% As). The polar vibrations' mean frequency, weighted by what each adds and taken over inverse squares, is 105 cm⁻¹.", "The lowest optical vibration's kinetic energy is 92% As, and the highest one's 100% S.", "In this method a strain lowers the structure's energy, so it is mechanically unstable, and these values are for it undistorted.", "The remaining notes are on the crystal's structure and ground state.", "In our tests on crystals of molecules, so narrow a gap in r²SCAN was typically 25 to 40% narrower than HSE06's, which may itself be too narrow."]}, "run_times": {"this_property": ["r²SCAN DFPT Γ-point phonons, permittivity and Born charges with their ground state (13 atoms, 4×4×4 k-mesh, further k-points of its own for the field's response): 39 s on 16 vCPUs (AMD EPYC)."]}}